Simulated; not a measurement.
{"formula": "TlMnGe2Br8", "space_group": "P-1", "property": "relaxed structure and formation energy", "method": {"name": "r²SCAN+U+rVV10 (U = 1.7 eV on Mn)", "program": "our DFT code", "known_error": "On oxides and halides with a U in our tests, it missed measured formation enthalpies by 0.03 eV per atom and volumes by 2% on average. Its competing phases and elements may have used any of our builds. Put on one zero, their energies agreed within 0.13 meV per atom in nine of ten, but about one magnetic run in fifty ended in another state."}, "notes": ["The values with spin–orbit coupling rest on a further run, with no atom moved and the spins started along c. All the others leave it out. In our tests on six compounds, our DFT code and VASP differed by 0.01 eV per atom on average in the coupling's effect on the formation energy.", "The hull is built from a list of measured and predicted phases of these elements, in the same method. Most of those were relaxed by a learned potential and then loosely by DFT, which in a few left the potential's cell as it was.", "The energies of the metals with a U, and of O₂, F₂ and Cl₂, each have a shift that is fitted to measured formation enthalpies.", "A label such as Br1 counts that element's sites, in the structure's order.", "Our list of phases has no other structure of this formula, so none was compared.", "In our tests on five chlorides and bromides, the gap in r²SCAN with a U was up to 1.5 eV too narrow.", "r²SCAN+U+rVV10 can choose the wrong magnetic order, or give one to a crystal that really has none."], "caution": "Some of these results are doubtful; see the notes after them.", "structure": {"cell": {"a": 6.256, "b": 7.317, "c": 8.6, "alpha": 93.88, "beta": 93.68, "gamma": 110.6}, "sites": [["Tl", "1a", 0, 0, 0], ["Mn", "1b", 0, 0, 0.5], ["Ge", "2i", 0.3106, 0.657, 0.6743], ["Br", "2i", 0.0604, 0.7561, 0.3164], ["Br", "2i", 0.2629, 0.3091, 0.3275], ["Br", "2i", 0.3243, 0.6842, 0.9573], ["Br", "2i", 0.3472, 0.0368, 0.676]], "relaxed_in": "r²SCAN+U+rVV10 (U = 1.7 eV on Mn)", "before_relaxation": {"source": "a calculated one from the Alexandria database", "space_group": "P-1", "cell": {"a": 6.364, "b": 7.81, "c": 8.998, "alpha": 97.52, "beta": 93.74, "gamma": 108.59}, "sites": [["Tl", "1a", 0, 0, 0], ["Mn", "1b", 0, 0, 0.5], ["Ge", "2i", 0.2982, 0.6669, 0.6696], ["Br", "2i", 0.0534, 0.7549, 0.3311], ["Br", "2i", 0.279, 0.2749, 0.3378], ["Br", "2i", 0.313, 0.7004, 0.9456], ["Br", "2i", 0.3222, 0.0195, 0.6787]]}}, "values": {"formation_energy_eV_per_atom": -0.713, "energy_above_hull_meV_per_atom": 124, "band_gap_eV": 0.23, "gap_is_direct": false, "least_direct_gap_eV": 0.31, "density_g_per_cm3": 4.74, "volume_Å3_per_atom": 30.5, "magnetic_order": "ferromagnetic", "kind_of_order_is_decided_in_this_method": false, "net_moment_μB_per_formula_unit": 4.0, "formation_energy_with_spin_orbit_eV_per_atom": -0.695, "band_gap_with_spin_orbit_eV": 0.23, "dimensions_of_bonding": 2, "is_polar": false, "nearest_neighbours_Å": {"Ge–Br": 2.42, "Mn–Br": 2.45, "Tl–Br": 3.42}, "neighbours": {"Tl": "10 Br at 3.42 to 4.02 Å [2 more Br at 4.74 Å]", "Mn": "6 Br (2 at 2.45, 2 at 2.49 and 2 at 2.86 Å) [MnBr₆ octahedron, uneven bonds, angles 87 to 93°]", "Ge": "4 Br (3 at 2.42 to 2.71 and 1 at 3.11 Å) [GeBr₄, with angles of 86 to 140°; 2 more Br at 3.60 to 3.68 Å]", "Br1": "1 Mn at 2.45 Å, 1 Ge at 3.11 Å and 1 Tl at 3.42 Å", "Br2": "1 Ge at 2.59 Å, 1 Mn at 2.86 Å (Ge–Br–Mn 114°) and 1 Tl at 3.42 Å", "Br3": "1 Ge at 2.42 Å and 2 Tl at 3.59 and 4.02 Å", "Br4": "1 Mn at 2.49 Å, 1 Ge at 2.71 Å (Mn–Br–Ge 100°) and 1 Tl at 3.61 Å"}, "shortest_distances_of_other_pairs_Å": {"Mn–Ge": 3.99}, "lowest_mixture_of_other_formulas": [{"formula": "TlGeBr3", "space_group": "P2_12_12_1", "share_of_atoms": 0.417, "formation_energy_eV_per_atom": -0.75, "structure_is_by_analogy": true}, {"formula": "GeBr3", "space_group": "C2/m", "share_of_atoms": 0.333, "formation_energy_eV_per_atom": -0.631, "structure_is_by_analogy": true}, {"formula": "MnBr2", "space_group": "P-3m1", "share_of_atoms": 0.25, "formation_energy_eV_per_atom": -1.259, "structure_is_from": "the Materials Project"}], "energy_above_that_mixture_meV_per_atom": 124}, "notes_on_the_results": {"notes": ["DFT reaches this structure both by itself and after a learned potential has taken the relaxation's first steps. No distortion of lower symmetry was looked for, except any that an order of spins or orbitals brings, so the crystal may be unstable against one.", "Through its 10 Br, Tl shares faces with 2 Mn, edges with 2 Tl and 4 Ge, and corners with 2 Ge. Through its 6 Br, Mn shares faces with 2 Tl, and corners with 6 Ge. Through its 4 Br, Ge shares edges with 2 Tl, and corners with 1 Tl and 3 Mn.", "The strongest bonds, judged by their lengths, form layers, and the shortest contact between those is Ge–Br at 3.11 Å.", "The formation energy is relative to hcp Tl, Mn's fitted energy, diamond Ge and solid Br₂.", "The magnetic order is undecided, since the lowest states are too close to rank with confidence.", "Occupations of the d shells' natural orbitals, out of 1 for each spin, with U = 1.7 eV on Mn: Mn, majority 1.00 × 3, 0.99, 0.74 and minority 0.24, 0.12, 0.06, 0.05, 0.04.", "The electrons with a U may settle in several states, and this is the lowest that a search found in this cell.", "The band gap is indirect, from a point near k = (−0.28, 0.19, 0.27) to a point near k = (−0.42, 0.57, 0.37). Both edges of the gap belong to the majority spin. The least direct gap within one spin lies at a point near k = (−0.31, 0.27, 0.3). Here k is in the reciprocal axes of the conventional cell.", "Spin–orbit coupling changes the gap by at most a third, and on average narrows the direct gaps by under a third of the least one, so the bands are taken not to be inverted by it."]}, "run_times": {"relaxation_and_ground_state": ["The learned potential PET-OMat, first guess at the structure, which DFT may not use (12 atoms): 10 s on 4 vCPUs (AMD EPYC).", "Our DFT code, r²SCAN+U+rVV10 single point, 28 runs (spin-polarised): from 7 s (12 atoms, 24 k-points) to 64 s (12 atoms, 144 k-points) on 16 vCPUs (Intel Xeon), summing to 9.8 min.", "Our DFT code, r²SCAN+U+rVV10 single point, 2 runs (12 atoms, 18 k-points, spin-polarised, light settings): 27 to 28 s each on 4 vCPUs (Intel Xeon).", "Our DFT code, r²SCAN+U+rVV10 search for the lowest filling of the orbitals, 3 runs (12 atoms, 8 k-points, spin-polarised, light settings): 32 to 39 s each on 4 vCPUs (Intel Xeon), summing to 1.8 min.", "Our DFT code, r²SCAN+U+rVV10 relaxation, 8 runs (spin-polarised): from 19 s (12 atoms, 36 k-points, 2 steps) to 3.3 min (48 atoms, 36 k-points, 7 steps) on 16 vCPUs (Intel Xeon), summing to 9.1 min.", "Our DFT code, r²SCAN+U+rVV10 single point with band energies, 4 runs (12 atoms, spin-polarised): from 15 s (40 k-points, bands at 18 k-points) to 51 s (144 k-points, bands at 75 k-points) on 16 vCPUs (Intel Xeon), summing to 2.6 min.", "Our DFT code, r²SCAN+U+rVV10+SOC single point with band energies, 2 runs (12 atoms, 40 k-points): 33 s (with a search for the band edges over many further k-points) and 46 s (bands at 18 k-points) on 16 vCPUs (Intel Xeon).", "Together these used 6.3 vCPU-hours."]}}